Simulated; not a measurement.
{"formula": "SrAl2Si2O8", "space_group": "P2_1/c", "property": "Bader charges", "method": {"name": "r²SCAN, with Bader's analysis of the density", "program": "our DFT code", "known_error": "In our tests on over 100 crystals, our DFT code's and VASP's mean charges of an element differed by 0.01 e in the median, and by about 0.3 e at most, in perchlorates, where our DFT code's match a calculation with all the electrons."}, "notes": ["A Bader charge is not an oxidation state: in a salt it's usually smaller, and in an alloy it also counts how the atoms share the space.", "Our own script averages the atoms' charges, and gives any maximum of the density on a bond between two like atoms of a non-metal or metalloid to those atoms.", "The remaining notes are on the crystal's structure and ground state.", "The gap in r²SCAN is typically 20 to 30% too narrow, by our tests."], "values": {"mean_charges_e": {"Sr": 1.72, "Al": 2.58, "Si": 3.33, "O": -1.69}, "mean_basin_volumes_Å3": {"Sr": 17.9, "Al": 3.5, "Si": 2.8, "O": 17.9}}, "structure": {"cell": {"a": 8.347, "b": 9.39, "c": 8.904, "beta": 90.3}, "sites": [["Sr", "4e", 0.2495, 0.0882, 0.1098], ["Al", "4e", 0.0704, 0.6937, 0.0552], ["Al", "4e", 0.4313, 0.075, 0.7317], ["Si", "4e", 0.0607, 0.08, 0.7401], ["Si", "4e", 0.4438, 0.6998, 0.0607], ["O", "4e", 0.0065, 0.0745, 0.3104], ["O", "4e", 0.0565, 0.6309, 0.6241], ["O", "4e", 0.0594, 0.1905, 0.6004], ["O", "4e", 0.2402, 0.0755, 0.8127], ["O", "4e", 0.2662, 0.653, 0.0106], ["O", "4e", 0.4314, 0.1906, 0.5787], ["O", "4e", 0.446, 0.6353, 0.6203], ["O", "4e", 0.4897, 0.0928, 0.3077]], "relaxed_in": "r²SCAN", "starting_structure": "a calculated one from the Open Quantum Materials Database"}, "ground_state": {"method": "r²SCAN", "program": "our DFT code", "energy_above_hull_meV_per_atom": 0, "magnetic_order": "none"}, "run_times": {"this_property": ["Our DFT code, r²SCAN single point with Bader charges (52 atoms, 54 k-points): 36 s on 16 vCPUs (AMD EPYC)."]}}